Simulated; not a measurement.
{"formula": "LaRuPdSi2", "space_group": "I-4m2", "property": "relaxed structure and formation energy", "method": {"name": "r²SCAN", "program": "dft", "known_error": "On alloys and other crystals with few anions or none in our tests, it missed measured formation enthalpies by 0.05 eV per atom and volumes by 1.5% on average. Its competing phases and elements may have used any of our builds. Put on one zero, their energies agreed within 0.13 meV per atom in nine of ten, but about one magnetic run in fifty ended in another state."}, "notes": ["A learned potential took the relaxation's first steps, and DFT finished it. No distortion of lower symmetry was looked for, except any that an order of spins or orbitals brings, so the crystal may be unstable against one.", "The hull is built from a list of measured and predicted phases of these elements, in the same method. Most of those were relaxed by a learned potential and then loosely by DFT, which in a few left the potential's cell as it was.", "In our tests the cohesive energies of 22 transition metals missed by 0.4 eV per atom on average, and a compound carries its elements' errors in proportion.", "The states at the Fermi level are averaged over about 0.1 eV.", "Our list of phases has no other structure of this formula, so none was compared."], "structure": {"cell": {"a": 4.143, "c": 10.418}, "sites": [["La", "2a", 0, 0, 0], ["Ru", "2c", 0, 0.5, 0.25], ["Pd", "2d", 0, 0.5, 0.75], ["Si", "4e", 0, 0, 0.3719]], "relaxed_in": "r²SCAN", "before_relaxation": {"source": "a calculated one from the Open Quantum Materials Database", "space_group": "I-4m2", "cell": {"a": 4.162, "c": 10.323}, "sites": [["La", "2a", 0, 0, 0], ["Ru", "2c", 0, 0.5, 0.25], ["Pd", "2d", 0, 0.5, 0.75], ["Si", "4e", 0, 0, 0.3757]]}}, "values": {"formation_energy_eV_per_atom": -0.907, "energy_above_hull_meV_per_atom": 44, "cohesive_energy_eV_per_atom": 5.64, "band_gap_eV": 0.0, "states_at_fermi_level_per_eV_per_atom": 0.51, "unenhanced_sommerfeld_coefficient_mJ_per_K2_per_mol_of_atoms": 1.19, "density_g_per_cm3": 7.48, "volume_Å3_per_atom": 17.88, "magnetic_order": "none", "dimensions_of_bonding": 3, "is_polar": false, "nearest_neighbours_Å": {"Pd–Si": 2.43, "Ru–Si": 2.43, "La–Si": 3.22}, "neighbours": {"La": "8 Si at 3.22 Å, 4 Ru at 3.33 Å and 4 Pd at 3.33 Å", "Ru": "4 Si at 2.43 Å, 4 Pd at 2.93 Å and 4 La at 3.33 Å", "Pd": "4 Si at 2.43 Å, 4 Ru at 2.93 Å and 4 La at 3.33 Å", "Si": "2 Ru at 2.43 Å, 2 Pd at 2.43 Å, 1 Si at 2.67 Å and 4 La at 3.22 Å"}, "lowest_mixture_of_other_formulas": [{"formula": "LaPd2Si2", "space_group": "I4/mmm", "share_of_atoms": 0.5, "formation_energy_eV_per_atom": -0.958, "structure_is_from": "the Materials Project"}, {"formula": "LaRu2Si2", "space_group": "I4/mmm", "share_of_atoms": 0.5, "formation_energy_eV_per_atom": -0.944, "structure_is_from": "the Materials Project"}], "energy_above_that_mixture_meV_per_atom": 44}, "notes_on_the_results": {"notes": ["The formation energy is relative to double hcp La, hcp Ru, fcc Pd (ferromagnetic in r²SCAN, unlike the real metal; the moments lower that metal by about 10 meV per Pd atom) and diamond Si.", "No lower state came from starting with parallel or opposed spins."]}, "run_times": {"relaxation_and_ground_state": ["The learned potential PET-MAD, first guess at the structure, which DFT may not use (5 atoms): 8 s on 4 vCPUs (AMD EPYC).", "r²SCAN single point, 10 runs: from 7 s (5 atoms, 128 k-points, spin-polarised) to 26 s (10 atoms, 200 k-points, spin-polarised, light settings) on 4 vCPUs (AMD EPYC), summing to 1.9 min.", "r²SCAN single point (10 atoms, 288 k-points, spin-polarised, light settings): 9 s on 16 vCPUs (AMD EPYC).", "r²SCAN relaxation (5 atoms, 512 k-points, 6 steps): 16 s on 4 vCPUs (AMD EPYC).", "r²SCAN single point with band energies (5 atoms, 512 k-points, bands at 210 k-points): 14 s on 4 vCPUs (AMD EPYC).", "Together these used 13 vCPU-minutes."]}}